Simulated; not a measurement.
{"formula": "AgB2AsO6", "space_group": "C2/c", "property": "spin–orbit splittings at the band edges", "method": {"name": "r²SCAN with spin–orbit coupling", "program": "dft", "known_error": "In our tests on 11 semiconductors with no atom heavier than tellurium, r²SCAN's split-off energies were typically 5% under the measured ones (in Carrier and Wei, arXiv:cond-mat/0403409), while its gaps are usually too narrow, and its spin splittings have had only one test against measurement (Sakano et al., arXiv:1205.3005)."}, "notes": ["The bands, and so the gap, were made self-consistent with spin–orbit coupling, with no atom moved.", "The crystal has an inversion, which with time reversal keeps every level twofold, so no band's spins are split.", "Coordinates of k are in the reciprocal axes of the conventional cell.", "The remaining notes are on the crystal's structure and ground state.", "r²SCAN+rVV10 puts Cu's and Ag's filled d levels too high, so such a compound's gap is typically 0.8 to 1.5 eV too narrow, and can close."], "values": {"r²SCAN_gap_without_the_coupling_eV": 2.21, "r²SCAN_gap_with_the_coupling_eV": 2.19, "valence_top_at": "zone-boundary point k = (0, 1, 0)", "conduction_bottom_at": "Γ", "valence_spin_splitting_meV": 0, "valence_spin_splitting_coefficient_α_eV_Å": 0, "conduction_spin_splitting_meV": 0, "conduction_spin_splitting_coefficient_α_eV_Å": 0}, "structure": {"cell": {"a": 10.097, "b": 10.726, "c": 4.6, "beta": 110.75}, "sites": [["Ag", "4e", 0, 0.0687, 0.25], ["B", "8f", 0.1917, 0.4544, 0.07], ["As", "4e", 0, 0.7279, 0.25], ["O", "8f", 0.0833, 0.3743, 0.0543], ["O", "8f", 0.118, 0.1905, 0.6572], ["O", "8f", 0.2398, 0.4686, 0.824]], "relaxed_in": "r²SCAN+rVV10", "starting_structure": "a calculated one from the Alexandria database"}, "ground_state": {"method": "r²SCAN+rVV10", "program": "dft", "energy_above_hull_meV_per_atom": 105, "magnetic_order": "none"}, "notes_on_the_results": {"notes": ["Without the coupling, neither edge is a threefold level that lies clear of the other bands, so no split-off energy is given."]}, "run_times": {"this_property": ["r²SCAN single point (20 atoms, 45 k-points): 10 s on 4 vCPUs (AMD EPYC).", "r²SCAN single point (20 atoms, 200 k-points): 10 s on 16 vCPUs (AMD EPYC).", "r²SCAN single point with band energies (20 atoms, 45 k-points, bands at 95 k-points): 10 s on 16 vCPUs (AMD EPYC).", "r²SCAN single point with band energies (20 atoms, 45 k-points, bands at 10 k-points): 11 s on 4 vCPUs (AMD EPYC).", "r²SCAN+SOC single point with band energies (20 atoms, 45 k-points, with a search for the band edges over many further k-points): 13 s on 16 vCPUs (AMD EPYC).", "Together these used 10 vCPU-minutes."]}}